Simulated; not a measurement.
{"formula": "ScVO4", "space_group": "I4_1/a", "property": "band gap", "method": {"name": "HSE06, without phonons or spin–orbit coupling, but for the values that name the coupling", "program": "dft", "known_error": "In our tests on 25 oxides of early transition metals to which it gave 2 to 4 eV, HSE06 missed the measured gap, mostly an edge of absorption, by 0.4 eV on average, and was usually too wide."}, "structure": {"origin_choice": 2, "cell": {"a": 4.851, "c": 10.622}, "sites": [["Sc", "4a", 0, 0.25, 0.125], ["V", "4b", 0, 0.25, 0.625], ["O", "16f", 0.1618, 0.0111, 0.2929]], "relaxed_in": "r²SCAN", "starting_structure": "a calculated one from the Open Quantum Materials Database"}, "values": {"band_gap_eV": 3.98, "gap_type": "direct", "valence_top_at": "Γ", "conduction_bottom_at": "Γ", "least_direct_gap_eV": 3.98, "band_gap_with_spin_orbit_eV": 3.98}, "measured": ["Measured on ScVO4 (I41/amd): optical gap 3.49 eV (77 K, lowest band of the luminescence excitation spectrum)."], "ground_state": {"method": "r²SCAN", "program": "dft", "energy_above_hull_meV_per_atom": 24, "band_gap_eV": 2.77, "magnetic_order": "none"}, "notes_on_the_results": {"notes": ["Spin–orbit coupling doesn't change the gap in r²SCAN on this structure, and so is taken not to change HSE06's.", "The remaining notes are on the crystal's structure and ground state.", "The crystal lies 24 meV per atom above another structure of this formula, a measured one (COD 4501809) in space group I4_1/amd."]}, "run_times": {"this_property": ["HSE06 single point with band energies (12 atoms, 75 k-points, bands at 1 k-point): 14 s on 16 vCPUs (AMD EPYC).", "r²SCAN+SOC single point with band energies (12 atoms, 75 k-points, with a search for the band edges): 69 s on 16 vCPUs (Intel Xeon).", "Together these used 22 vCPU-minutes.", "Of these, the runs added for a study of the band edges with spin–orbit coupling used 18 vCPU-minutes."]}}